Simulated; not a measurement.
{"formula": "Pd2PtAu", "space_group": "R-3m", "property": "plasma frequency and Fermi velocity", "method": {"name": "r²SCAN", "program": "The DFT code and BoltzTraP2 26.3.1", "known_error": "In our tests on 28 metals, its plasma frequencies missed the measured ones by 13% in the median and were mostly too high, most of all in the magnets Fe and FeSn, at 1.7 and 2.6 times the measured."}, "notes": ["BoltzTraP2 interpolated the bands from 1064 irreducible k-points. The sums over the Fermi surface are at 300 K, without spin–orbit coupling. The plasma frequency is Drude's, unscreened. All electrons are taken to have one mean free path λ, which isn't calculated. Correlations that make electrons heavier are left out.", "These are the figures of the magnetic order that is given, and can change much with that order."], "caution": "The crystal's structure or ground state is in some doubt; see the notes after the results.", "values": {"plasma_frequency_eV": 5.95, "rms_fermi_velocity_1e5_m_per_s": 4.27, "resistivity_times_mean_free_path_1e-16_ohm_m2": 7.54, "lowest_plasma_frequency_eV": 4.92, "highest_plasma_frequency_eV": 6.4, "resistivity_times_mean_free_path_along_best_axis_1e-16_ohm_m2": 6.5, "resistivity_times_mean_free_path_along_worst_axis_1e-16_ohm_m2": 11.1, "spin_polarisation_of_current_percent": 9}, "structure": {"cell": {"a": 2.803, "c": 27.582}, "sites": [["Pd", "6c", 0, 0, 0.2516], ["Pt", "3a", 0, 0, 0], ["Au", "3b", 0, 0, 0.5]], "relaxed_in": "r²SCAN", "starting_structure": "a calculated one from the Alexandria database"}, "ground_state": {"method": "r²SCAN", "program": "dft", "energy_above_hull_meV_per_atom": 38, "magnetic_order": "ferromagnetic", "kind_of_order_is_decided_in_this_method": false}, "notes_on_the_results": {"notes": ["The plasma frequency is 6.40 eV in the ab plane and 4.92 along c, with a root mean square of 5.95.", "The resistivity times λ is 6.50 × 10⁻¹⁶ Ω m² in the ab plane and 11.1 along c, with a harmonic mean of 7.54.", "The mean plasma frequency is 4.39 eV for the majority spin and 4.01 eV for the minority spin, which add in squares. In these sums the two spins have 0.30 and 0.86 states per eV and atom, with root-mean-square velocities of 6.18 and 3.35 × 10⁵ m/s. With one relaxation time, the current's spin polarisation is 9%, in favour of the majority spin.", "The remaining notes are on the crystal's structure and ground state.", "The magnetic order is undecided, since the lowest states are too close to rank with confidence. DFT often gives a metal weak moments that the real one lacks, so this one's may not be real.", "The moments vanish in a run with spin–orbit coupling, so the magnetic order that is given may exist only without it."]}, "run_times": {"this_property": ["r²SCAN single point with band energies, 6 runs (4 atoms, 3,456 k-points, spin-polarised): from 15 s (bands at 140 k-points) to 37 s (bands at 320 k-points) on 16 vCPUs, summing to 2.0 min.", "BoltzTraP2, band interpolation and Boltzmann transport, 3 runs (4 atoms, 19 bands): from 33 s (140 irreducible k-points) to 44 s (1,064 irreducible k-points) on 4 vCPUs (AMD EPYC), summing to 1.9 min.", "Together these used 40 vCPU-minutes."]}}